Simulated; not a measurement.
{"series": "XPS lines: the O vacancy in a stack of Al₂O₃ on Al₀.₂₅Ga₀.₇₅N(0001), by its depth at interface 2, the N face, (000-1), of Al₀.₂₅Ga₀.₇₅N under Al₂O₃", "what_changes": "its depth. The atom with the hole differs too, as each member says", "about": "These values are gathered from the members' own records, and the series may have further members that aren't given here. A pair of members is compared in the methods that have both. The methods disagree on it if two put it in opposite orders, each by more than any stated margin, and it's otherwise too close to tell if one is within that margin. Signs are counted likewise. A percentage is null where the mean size is within the margin. Agreement between methods doesn't show that they're right.", "quantities": [{"quantity": "the change that the defect makes in an atom's Al 2p binding energy, in eV, with the defect in charge 0", "methods_and_checks": ["XPS binding energies by ΔSCF in VASP 6.6.1, with plane waves to 420 eV and PAW potentials, in the screened hybrid HSE06, the meta-GGA r²SCAN and the GGA PBEsol, each self-consistent. A binding energy is the total energy with one core electron taken from one atom, less the ground state's, with the atoms held. The valence electrons relax about the hole. The hole is spherical and has no spin, and the other core electrons are frozen, so there are no multiplets, spin–orbit splittings, satellites or widths. The structures were relaxed beforehand in our DFT code's HSE06. The runs have the one k-point (¼, ¼, ¼). The electron leaves the cell, and the hole's periodic images are removed by this study's own solution of Komsa and Pasquarello's model, with the layers' calculated optical permittivities. That leaves a lone hole at its nearest interface, with the thick layer on each side going on for ever, and with any layer of under 8.5 Å between them as it is. No layer has free carriers. The defect has the lowest form that a search found near its site, from starts that were built by rule or proposed by learned potentials. It's named as it was built, and its bonds show what it became. Only a few of the added and near atoms have a hole. Most near ones were picked for a bond to an added atom or for the largest change of their potential in our DFT code, so they aren't typical. Each charge has the spin that a search for lower electronic states found in our DFT code, and keeps it with the hole. Of the charges that stayed at the defect, those given are up to three that HSE06 has lowest as the Fermi level crosses the gap of Al₀.₂₅Ga₀.₇₅N, with the one at its top, and the neutral one of a bare O vacancy. None under −4 was tried, and those over +4 only for some impurities and added protons. The defect's own images are removed by that model too, with static permittivities, and its cell is lined up with the clean stack at the far atoms. Each binding energy is calculated as a difference from the same line in a gas, and put on an absolute scale by the measured Al 2p at 79.33 eV in Al(C₅H₇O₂)₃ (as given in Schaaf, Lawrence Berkeley Laboratory preprint LBL-4176, 1975, on an old scale that is probably about 0.2 eV low). A shift uses no measured value. The valence edge of Al₀.₂₅Ga₀.₇₅N is its bulk's, at the layer's middle in the clean stack, in each functional's own bands, and a crystal's includes spin–orbit coupling. Its distance from this cell's last filled level is our DFT code's, with r²SCAN's for PBEsol. A measurement from the Fermi level is higher by that level's height over the edge. Against measurements, this study's HSE06 values (r²SCAN's at metals) were off on average by 0.32 eV (28.4%) in 55 shifts of atoms at interfaces or defects (with the right sign in 50 of the 51 of 0.3 eV or more), 0.33 eV (12.1%) in 16 shifts between layers (with the right sign in 16 of the 16 of 0.3 eV or more) and 0.42 eV (42% of a typical shift of 1 eV) in 38 lines counted from another element's or from a metal's Fermi level. Our marks are 25% with nine right signs in ten for each of the first two groups, and 0.5 eV for the third. By those, the first misses. Without GeO₂'s values, whose miss led us to change Ge's PAW file, the first group was 0.29 eV (26.6%) off, and the first misses. 49 more measured values have no calculated one. A measured peak's assignment to a bonding is itself often inferred, and some were measured on another shell, as Ga's and Ge's 3d. As a test of the frozen core, HSE06's shifts between gas molecules were set against all-electron ΔSCF in PySCF: Al 2p was, on average over 2 shifts, 0.15 eV (12%) off. Each value is one atom's, in one small model, and atoms of one bonding differ by a few tenths of an eV in a glass. The core is frozen but for the hole."], "members": [{"member": "a vacancy of O (built at O237), 3.9 Å into the amorphous Al₂O₃ from interface 2: Al262, 2.0 Å from the defect's centre, with bonds to four O", "HSE06": -0.21, "r²SCAN": -0.25, "PBEsol": -0.18}, {"member": "a vacancy of O (built at O265), 3.2 Å into the amorphous Al₂O₃ from interface 2: Al173, 2.3 Å from the defect's centre, with bonds to four O", "HSE06": -0.46, "r²SCAN": -0.51, "PBEsol": -0.44}, {"member": "a vacancy of O (built at O184), 2.9 Å into the amorphous Al₂O₃ from interface 2: Al222, 3.6 Å from the defect's centre, with bonds to three O and one N", "HSE06": 0.1, "r²SCAN": 0.1, "PBEsol": 0.1}, {"member": "a vacancy of O (built at O184), 2.9 Å into the amorphous Al₂O₃ from interface 2: Al236, 1.5 Å from the defect's centre, with bonds to three O and one Al", "HSE06": -0.76, "r²SCAN": -0.81, "PBEsol": -0.67}, {"member": "a vacancy of O (built at O254), 1.7 Å into the amorphous Al₂O₃ from interface 2: Al188, 1.9 Å from the defect's centre, with bonds to three O, one H and one N", "note": "With the defect in charge 0, a neighbouring H has moved into the vacant site; H166 has moved onto the site of O254; the stack's own bond N1–H166 has broken.", "HSE06": 0.39, "r²SCAN": 0.35, "PBEsol": 0.32}, {"member": "a vacancy of O (built at O187), 1.1 Å into the amorphous Al₂O₃ from interface 2: Al208, 1.7 Å from the defect's centre, with bonds to two N and two O", "note": "With the defect in charge 0, a neighbouring N has moved into the vacant site; N11 lies 2.5 Å from its own site in the clean stack; N11 has moved onto the site of O187.", "PBEsol": -0.85}]}, {"quantity": "the change that the defect makes in an atom's Al 2p binding energy, in eV, with the defect in charge +2", "methods_and_checks": ["XPS binding energies by ΔSCF in VASP 6.6.1, with plane waves to 420 eV and PAW potentials, in the screened hybrid HSE06, the meta-GGA r²SCAN and the GGA PBEsol, each self-consistent. A binding energy is the total energy with one core electron taken from one atom, less the ground state's, with the atoms held. The valence electrons relax about the hole. The hole is spherical and has no spin, and the other core electrons are frozen, so there are no multiplets, spin–orbit splittings, satellites or widths. The structures were relaxed beforehand in our DFT code's HSE06. The runs have the one k-point (¼, ¼, ¼). The electron leaves the cell, and the hole's periodic images are removed by this study's own solution of Komsa and Pasquarello's model, with the layers' calculated optical permittivities. That leaves a lone hole at its nearest interface, with the thick layer on each side going on for ever, and with any layer of under 8.5 Å between them as it is. No layer has free carriers. The defect has the lowest form that a search found near its site, from starts that were built by rule or proposed by learned potentials. It's named as it was built, and its bonds show what it became. Only a few of the added and near atoms have a hole. Most near ones were picked for a bond to an added atom or for the largest change of their potential in our DFT code, so they aren't typical. Each charge has the spin that a search for lower electronic states found in our DFT code, and keeps it with the hole. Of the charges that stayed at the defect, those given are up to three that HSE06 has lowest as the Fermi level crosses the gap of Al₀.₂₅Ga₀.₇₅N, with the one at its top, and the neutral one of a bare O vacancy. None under −4 was tried, and those over +4 only for some impurities and added protons. The defect's own images are removed by that model too, with static permittivities, and its cell is lined up with the clean stack at the far atoms. Each binding energy is calculated as a difference from the same line in a gas, and put on an absolute scale by the measured Al 2p at 79.33 eV in Al(C₅H₇O₂)₃ (as given in Schaaf, Lawrence Berkeley Laboratory preprint LBL-4176, 1975, on an old scale that is probably about 0.2 eV low). A shift uses no measured value. The valence edge of Al₀.₂₅Ga₀.₇₅N is its bulk's, at the layer's middle in the clean stack, in each functional's own bands, and a crystal's includes spin–orbit coupling. Its distance from this cell's last filled level is our DFT code's, with r²SCAN's for PBEsol. A measurement from the Fermi level is higher by that level's height over the edge. Against measurements, this study's HSE06 values (r²SCAN's at metals) were off on average by 0.32 eV (28.4%) in 55 shifts of atoms at interfaces or defects (with the right sign in 50 of the 51 of 0.3 eV or more), 0.33 eV (12.1%) in 16 shifts between layers (with the right sign in 16 of the 16 of 0.3 eV or more) and 0.42 eV (42% of a typical shift of 1 eV) in 38 lines counted from another element's or from a metal's Fermi level. Our marks are 25% with nine right signs in ten for each of the first two groups, and 0.5 eV for the third. By those, the first misses. Without GeO₂'s values, whose miss led us to change Ge's PAW file, the first group was 0.29 eV (26.6%) off, and the first misses. 49 more measured values have no calculated one. A measured peak's assignment to a bonding is itself often inferred, and some were measured on another shell, as Ga's and Ge's 3d. As a test of the frozen core, HSE06's shifts between gas molecules were set against all-electron ΔSCF in PySCF: Al 2p was, on average over 2 shifts, 0.15 eV (12%) off. Each value is one atom's, in one small model, and atoms of one bonding differ by a few tenths of an eV in a glass. The core is frozen but for the hole."], "members": [{"member": "a vacancy of O (built at O237), 3.9 Å into the amorphous Al₂O₃ from interface 2: Al262, 2.2 Å from the defect's centre, with bonds to four O", "note": "With the defect in charge +2, O233 lies 1.4 Å from its own site in the clean stack; 4 bonds beyond the defect's own atoms have formed or broken, so the changes include a rearrangement of the stack.", "HSE06": 0.9, "r²SCAN": 0.87, "PBEsol": 0.84}, {"member": "a vacancy of O (built at O265), 3.2 Å into the amorphous Al₂O₃ from interface 2: Al173, 2.5 Å from the defect's centre, with bonds to four O", "note": "With the defect in charge +2, O185 lies 2.0 Å from its own site in the clean stack; 9 bonds beyond the defect's own atoms have formed or broken, so the changes include a rearrangement of the stack."}, {"member": "a vacancy of O (built at O184), 2.9 Å into the amorphous Al₂O₃ from interface 2: Al222, 3.5 Å from the defect's centre, with bonds to three O and one N", "note": "With the defect in charge +2, Al236 lies 2.3 Å from its own site in the clean stack; 6 bonds beyond the defect's own atoms have formed or broken, so the changes include a rearrangement of the stack."}, {"member": "a vacancy of O (built at O184), 2.9 Å into the amorphous Al₂O₃ from interface 2: Al236, 3.4 Å from the defect's centre, with bonds to four O", "note": "With the defect in charge +2, Al236 lies 2.3 Å from its own site in the clean stack; 6 bonds beyond the defect's own atoms have formed or broken, so the changes include a rearrangement of the stack."}, {"member": "a vacancy of O (built at O254), 1.7 Å into the amorphous Al₂O₃ from interface 2: Al188, 2.2 Å from the defect's centre, with bonds to three O and one N", "note": "With the defect in charge +2, 5 bonds beyond the defect's own atoms have formed or broken, so the changes include a rearrangement of the stack.", "HSE06": 1.64, "PBEsol": 1.48}, {"member": "a vacancy of O (built at O187), 1.1 Å into the amorphous Al₂O₃ from interface 2: Al208, 2.5 Å from the defect's centre, with bonds to three O and one N", "note": "With the defect in charge +2, 8 bonds beyond the defect's own atoms have formed or broken, so the changes include a rearrangement of the stack.", "HSE06": 1.74, "r²SCAN": 1.61, "PBEsol": 1.5}]}, {"quantity": "the change that the defect makes in an atom's O 1s binding energy, in eV, with the defect in charge +2", "methods_and_checks": ["XPS binding energies by ΔSCF in VASP 6.6.1, with plane waves to 420 eV and PAW potentials, in the screened hybrid HSE06, the meta-GGA r²SCAN and the GGA PBEsol, each self-consistent. A binding energy is the total energy with one core electron taken from one atom, less the ground state's, with the atoms held. The valence electrons relax about the hole. The hole is spherical and has no spin, and the other core electrons are frozen, so there are no multiplets, spin–orbit splittings, satellites or widths. The structures were relaxed beforehand in our DFT code's HSE06. The runs have the one k-point (¼, ¼, ¼). The electron leaves the cell, and the hole's periodic images are removed by this study's own solution of Komsa and Pasquarello's model, with the layers' calculated optical permittivities. That leaves a lone hole at its nearest interface, with the thick layer on each side going on for ever, and with any layer of under 8.5 Å between them as it is. No layer has free carriers. The defect has the lowest form that a search found near its site, from starts that were built by rule or proposed by learned potentials. It's named as it was built, and its bonds show what it became. Only a few of the added and near atoms have a hole. Most near ones were picked for a bond to an added atom or for the largest change of their potential in our DFT code, so they aren't typical. Each charge has the spin that a search for lower electronic states found in our DFT code, and keeps it with the hole. Of the charges that stayed at the defect, those given are up to three that HSE06 has lowest as the Fermi level crosses the gap of Al₀.₂₅Ga₀.₇₅N, with the one at its top, and the neutral one of a bare O vacancy. None under −4 was tried, and those over +4 only for some impurities and added protons. The defect's own images are removed by that model too, with static permittivities, and its cell is lined up with the clean stack at the far atoms. Each binding energy is calculated as a difference from the same line in a gas, and put on an absolute scale by the measured O 1s at 539.9 eV in H₂O (as given in Huang, J. Chem. Theory Comput., 20, 7990, 2024). A shift uses no measured value. The valence edge of Al₀.₂₅Ga₀.₇₅N is its bulk's, at the layer's middle in the clean stack, in each functional's own bands, and a crystal's includes spin–orbit coupling. Its distance from this cell's last filled level is our DFT code's, with r²SCAN's for PBEsol. A measurement from the Fermi level is higher by that level's height over the edge. Against measurements, this study's HSE06 values (r²SCAN's at metals) were off on average by 0.32 eV (28.4%) in 55 shifts of atoms at interfaces or defects (with the right sign in 50 of the 51 of 0.3 eV or more), 0.33 eV (12.1%) in 16 shifts between layers (with the right sign in 16 of the 16 of 0.3 eV or more) and 0.42 eV (42% of a typical shift of 1 eV) in 38 lines counted from another element's or from a metal's Fermi level. Our marks are 25% with nine right signs in ten for each of the first two groups, and 0.5 eV for the third. By those, the first misses. Without GeO₂'s values, whose miss led us to change Ge's PAW file, the first group was 0.29 eV (26.6%) off, and the first misses. 49 more measured values have no calculated one. A measured peak's assignment to a bonding is itself often inferred, and some were measured on another shell, as Ga's and Ge's 3d. Of the shifts in the first two groups, O's 12 were 0.50 eV (32.1%) off. As a test of the frozen core, HSE06's shifts between gas molecules were set against all-electron ΔSCF in PySCF: O 1s was, on average over 15 shifts, 0.02 eV (1%) off. Each value is one atom's, in one small model, and atoms of one bonding differ by a few tenths of an eV in a glass. The core is frozen but for the hole."], "members": [{"member": "a vacancy of O (built at O237), 3.9 Å into the amorphous Al₂O₃ from interface 2: O217, 3.2 Å from the defect's centre, with bonds to three Al", "note": "With the defect in charge +2, O233 lies 1.4 Å from its own site in the clean stack; 4 bonds beyond the defect's own atoms have formed or broken, so the changes include a rearrangement of the stack.", "HSE06": 2.54, "r²SCAN": 2.49, "PBEsol": 2.36}, {"member": "a vacancy of O (built at O237), 3.9 Å into the amorphous Al₂O₃ from interface 2: O233, 1.1 Å from the defect's centre, with bonds to three Al", "note": "With the defect in charge +2, O233 lies 1.4 Å from its own site in the clean stack; 4 bonds beyond the defect's own atoms have formed or broken, so the changes include a rearrangement of the stack.", "HSE06": 1.28, "r²SCAN": 1.26, "PBEsol": 1.15}, {"member": "a vacancy of O (built at O237), 3.9 Å into the amorphous Al₂O₃ from interface 2: O264, 3.0 Å from the defect's centre, with bonds to two Al", "note": "With the defect in charge +2, O233 lies 1.4 Å from its own site in the clean stack; 4 bonds beyond the defect's own atoms have formed or broken, so the changes include a rearrangement of the stack.", "HSE06": -1.31, "r²SCAN": -1.3, "PBEsol": -1.24}, {"member": "a vacancy of O (built at O265), 3.2 Å into the amorphous Al₂O₃ from interface 2: O185, 4.5 Å from the defect's centre, with bonds to three Al", "note": "With the defect in charge +2, O185 lies 2.0 Å from its own site in the clean stack; 9 bonds beyond the defect's own atoms have formed or broken, so the changes include a rearrangement of the stack."}, {"member": "a vacancy of O (built at O265), 3.2 Å into the amorphous Al₂O₃ from interface 2: O201, 2.7 Å from the defect's centre, with bonds to three Al", "note": "With the defect in charge +2, O185 lies 2.0 Å from its own site in the clean stack; 9 bonds beyond the defect's own atoms have formed or broken, so the changes include a rearrangement of the stack. Going by the potential at this atom in our DFT code's HSE06, a cell of twice the area would add -0.17 eV to its line.", "HSE06": 1.48, "r²SCAN": 1.47, "PBEsol": 1.39}, {"member": "a vacancy of O (built at O265), 3.2 Å into the amorphous Al₂O₃ from interface 2: O243, 2.4 Å from the defect's centre, with bonds to three Al", "note": "With the defect in charge +2, O185 lies 2.0 Å from its own site in the clean stack; 9 bonds beyond the defect's own atoms have formed or broken, so the changes include a rearrangement of the stack.", "HSE06": 0.85, "r²SCAN": 0.84, "PBEsol": 0.78}, {"member": "a vacancy of O (built at O184), 2.9 Å into the amorphous Al₂O₃ from interface 2: O216, 2.6 Å from the defect's centre, with bonds to three Al", "note": "With the defect in charge +2, Al236 lies 2.3 Å from its own site in the clean stack; 6 bonds beyond the defect's own atoms have formed or broken, so the changes include a rearrangement of the stack."}, {"member": "a vacancy of O (built at O184), 2.9 Å into the amorphous Al₂O₃ from interface 2: O219, 5.2 Å from the defect's centre, with bonds to three Al", "note": "With the defect in charge +2, Al236 lies 2.3 Å from its own site in the clean stack; 6 bonds beyond the defect's own atoms have formed or broken, so the changes include a rearrangement of the stack."}, {"member": "a vacancy of O (built at O254), 1.7 Å into the amorphous Al₂O₃ from interface 2: O193, 1.4 Å from the defect's centre, with bonds to three Al", "note": "With the defect in charge +2, 5 bonds beyond the defect's own atoms have formed or broken, so the changes include a rearrangement of the stack.", "HSE06": 1.47, "r²SCAN": 1.45, "PBEsol": 1.34}, {"member": "a vacancy of O (built at O254), 1.7 Å into the amorphous Al₂O₃ from interface 2: O221, 2.3 Å from the defect's centre, with bonds to four Al", "note": "With the defect in charge +2, 5 bonds beyond the defect's own atoms have formed or broken, so the changes include a rearrangement of the stack. Going by the potential at this atom in our DFT code's HSE06, a cell of twice the area would add +0.10 eV to its line.", "HSE06": 1.85, "r²SCAN": 1.81, "PBEsol": 1.68}, {"member": "a vacancy of O (built at O187), 1.1 Å into the amorphous Al₂O₃ from interface 2: O184, 2.5 Å from the defect's centre, with bonds to three Al", "note": "With the defect in charge +2, 8 bonds beyond the defect's own atoms have formed or broken, so the changes include a rearrangement of the stack.", "r²SCAN": 1.0}, {"member": "a vacancy of O (built at O187), 1.1 Å into the amorphous Al₂O₃ from interface 2: O219, 4.4 Å from the defect's centre, with bonds to three Al", "note": "With the defect in charge +2, 8 bonds beyond the defect's own atoms have formed or broken, so the changes include a rearrangement of the stack. Going by the potential at this atom in our DFT code's HSE06, a cell of twice the area would add +0.11 eV to its line.", "HSE06": 1.77, "r²SCAN": 1.72, "PBEsol": 1.69}]}, {"quantity": "the change that the defect makes in an atom's O 1s binding energy, in eV, with the defect in charge 0", "methods_and_checks": ["XPS binding energies by ΔSCF in VASP 6.6.1, with plane waves to 420 eV and PAW potentials, in the screened hybrid HSE06, the meta-GGA r²SCAN and the GGA PBEsol, each self-consistent. A binding energy is the total energy with one core electron taken from one atom, less the ground state's, with the atoms held. The valence electrons relax about the hole. The hole is spherical and has no spin, and the other core electrons are frozen, so there are no multiplets, spin–orbit splittings, satellites or widths. The structures were relaxed beforehand in our DFT code's HSE06. The runs have the one k-point (¼, ¼, ¼). The electron leaves the cell, and the hole's periodic images are removed by this study's own solution of Komsa and Pasquarello's model, with the layers' calculated optical permittivities. That leaves a lone hole at its nearest interface, with the thick layer on each side going on for ever, and with any layer of under 8.5 Å between them as it is. No layer has free carriers. The defect has the lowest form that a search found near its site, from starts that were built by rule or proposed by learned potentials. It's named as it was built, and its bonds show what it became. Only a few of the added and near atoms have a hole. Most near ones were picked for a bond to an added atom or for the largest change of their potential in our DFT code, so they aren't typical. Each charge has the spin that a search for lower electronic states found in our DFT code, and keeps it with the hole. Of the charges that stayed at the defect, those given are up to three that HSE06 has lowest as the Fermi level crosses the gap of Al₀.₂₅Ga₀.₇₅N, with the one at its top, and the neutral one of a bare O vacancy. None under −4 was tried, and those over +4 only for some impurities and added protons. The defect's own images are removed by that model too, with static permittivities, and its cell is lined up with the clean stack at the far atoms. Each binding energy is calculated as a difference from the same line in a gas, and put on an absolute scale by the measured O 1s at 539.9 eV in H₂O (as given in Huang, J. Chem. Theory Comput., 20, 7990, 2024). A shift uses no measured value. The valence edge of Al₀.₂₅Ga₀.₇₅N is its bulk's, at the layer's middle in the clean stack, in each functional's own bands, and a crystal's includes spin–orbit coupling. Its distance from this cell's last filled level is our DFT code's, with r²SCAN's for PBEsol. A measurement from the Fermi level is higher by that level's height over the edge. Against measurements, this study's HSE06 values (r²SCAN's at metals) were off on average by 0.32 eV (28.4%) in 55 shifts of atoms at interfaces or defects (with the right sign in 50 of the 51 of 0.3 eV or more), 0.33 eV (12.1%) in 16 shifts between layers (with the right sign in 16 of the 16 of 0.3 eV or more) and 0.42 eV (42% of a typical shift of 1 eV) in 38 lines counted from another element's or from a metal's Fermi level. Our marks are 25% with nine right signs in ten for each of the first two groups, and 0.5 eV for the third. By those, the first misses. Without GeO₂'s values, whose miss led us to change Ge's PAW file, the first group was 0.29 eV (26.6%) off, and the first misses. 49 more measured values have no calculated one. A measured peak's assignment to a bonding is itself often inferred, and some were measured on another shell, as Ga's and Ge's 3d. Of the shifts in the first two groups, O's 12 were 0.50 eV (32.1%) off. As a test of the frozen core, HSE06's shifts between gas molecules were set against all-electron ΔSCF in PySCF: O 1s was, on average over 15 shifts, 0.02 eV (1%) off. Each value is one atom's, in one small model, and atoms of one bonding differ by a few tenths of an eV in a glass. The core is frozen but for the hole."], "members": [{"member": "a vacancy of O (built at O237), 3.9 Å into the amorphous Al₂O₃ from interface 2: O217, 3.4 Å from the defect's centre, with bonds to two Al", "HSE06": -0.04, "r²SCAN": -0.04, "PBEsol": -0.03}, {"member": "a vacancy of O (built at O237), 3.9 Å into the amorphous Al₂O₃ from interface 2: O233, 2.4 Å from the defect's centre, with bonds to four Al", "HSE06": -0.21, "r²SCAN": -0.21, "PBEsol": -0.18}, {"member": "a vacancy of O (built at O237), 3.9 Å into the amorphous Al₂O₃ from interface 2: O264, 2.9 Å from the defect's centre, with bonds to three Al", "HSE06": -0.34, "r²SCAN": -0.33, "PBEsol": -0.3}, {"member": "a vacancy of O (built at O265), 3.2 Å into the amorphous Al₂O₃ from interface 2: O185, 6.4 Å from the defect's centre, with bonds to three Al", "HSE06": -0.01, "r²SCAN": -0.01, "PBEsol": -0.01}, {"member": "a vacancy of O (built at O265), 3.2 Å into the amorphous Al₂O₃ from interface 2: O201, 2.8 Å from the defect's centre, with bonds to three Al", "HSE06": -0.06, "r²SCAN": -0.06, "PBEsol": -0.04}, {"member": "a vacancy of O (built at O265), 3.2 Å into the amorphous Al₂O₃ from interface 2: O243, 2.5 Å from the defect's centre, with bonds to three Al", "HSE06": -0.04, "r²SCAN": -0.04, "PBEsol": -0.04}, {"member": "a vacancy of O (built at O184), 2.9 Å into the amorphous Al₂O₃ from interface 2: O216, 2.4 Å from the defect's centre, with bonds to three Al", "HSE06": -0.11, "r²SCAN": -0.11, "PBEsol": -0.11}, {"member": "a vacancy of O (built at O184), 2.9 Å into the amorphous Al₂O₃ from interface 2: O219, 5.7 Å from the defect's centre, with bonds to two Al", "HSE06": -0.04, "r²SCAN": -0.04, "PBEsol": -0.03}, {"member": "a vacancy of O (built at O254), 1.7 Å into the amorphous Al₂O₃ from interface 2: O193, 2.3 Å from the defect's centre, with bonds to three Al", "note": "With the defect in charge 0, a neighbouring H has moved into the vacant site; H166 has moved onto the site of O254; the stack's own bond N1–H166 has broken.", "HSE06": 0.55, "r²SCAN": 0.53, "PBEsol": 0.5}, {"member": "a vacancy of O (built at O254), 1.7 Å into the amorphous Al₂O₃ from interface 2: O221, 2.4 Å from the defect's centre, with bonds to four Al", "note": "With the defect in charge 0, a neighbouring H has moved into the vacant site; H166 has moved onto the site of O254; the stack's own bond N1–H166 has broken.", "HSE06": 0.73, "r²SCAN": 0.72, "PBEsol": 0.66}, {"member": "a vacancy of O (built at O187), 1.1 Å into the amorphous Al₂O₃ from interface 2: O184, 2.6 Å from the defect's centre, with bonds to three Al", "note": "With the defect in charge 0, a neighbouring N has moved into the vacant site; N11 lies 2.5 Å from its own site in the clean stack; N11 has moved onto the site of O187.", "HSE06": -0.37, "r²SCAN": -0.36, "PBEsol": -0.34}, {"member": "a vacancy of O (built at O187), 1.1 Å into the amorphous Al₂O₃ from interface 2: O219, 5.1 Å from the defect's centre, with bonds to two Al", "note": "With the defect in charge 0, a neighbouring N has moved into the vacant site; N11 lies 2.5 Å from its own site in the clean stack; N11 has moved onto the site of O187.", "HSE06": 0.02, "r²SCAN": 0.01, "PBEsol": 0.01}], "agreement": {"margin": 0.1, "all methods": {"on_each_member's_sign": {"agree": 6, "disagree": 0, "too_close_to_tell": 6}, "on_each_pair's_order": {"agree": 44, "disagree": 0, "too_close_to_tell": 22}}, "r²SCAN against HSE06": {"on_each_member's_sign": {"agree": 6, "disagree": 0, "too_close_to_tell": 6}, "on_each_pair's_order": {"agree": 44, "disagree": 0, "too_close_to_tell": 22}, "mean_difference": -0.00167, "mean_absolute_difference_as_percent_of_the_mean_size": 2.4, "mean_absolute_difference_in_changes_between_members_as_percent_of_their_mean_size": 2.6}, "PBEsol against HSE06": {"on_each_member's_sign": {"agree": 6, "disagree": 0, "too_close_to_tell": 6}, "on_each_pair's_order": {"agree": 44, "disagree": 0, "too_close_to_tell": 22}, "mean_difference": 0.000833, "mean_absolute_difference_as_percent_of_the_mean_size": 10.7, "mean_absolute_difference_in_changes_between_members_as_percent_of_their_mean_size": 10.5}}}]}